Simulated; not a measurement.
{"formula": "Ba2BiGaO6", "space_group": "Fm-3m", "property": "electric field gradients and quadrupole couplings", "method": {"name": "r²SCAN", "program": "dft", "known_error": "In our tests on 74 crystals, 83 quadrupole couplings of various elements lay typically 10% from the measured ones, and within 25% four times in five, though small ones can be far off."}, "notes": ["The gradients are for atoms at rest. Vzz is the tensor's principal value of largest size. A coupling is the size of eQVzz/h, for the isotope's tabulated quadrupole moment Q (Stone, IAEA, INDC(NDS)-0833, 2021).", "Spin–orbit coupling is left out, which can move the gradients at and beside Bi. In our tests it moved some heavy elements' by next to nothing, and Bi's in Bi₂Se₃ by over half."], "caution": "The crystal's structure or ground state is in some doubt; see the notes after the results.", "structure": {"cell": {"a": 8.225}, "sites": [["Ba", "8c", 0.25, 0.25, 0.25], ["Bi", "4a", 0, 0, 0], ["Ga", "4b", 0.5, 0.5, 0.5], ["O", "24e", 0.2562, 0, 0]], "relaxed_in": "r²SCAN", "starting_structure": "a calculated one from the Alexandria database"}, "values": {"sites": {"Ba": {"Vzz_1e21_V_per_m2": 0.0}, "Bi": {"Vzz_1e21_V_per_m2": 0.0}, "Ga": {"Vzz_1e21_V_per_m2": 0.0}, "O": {"Vzz_1e21_V_per_m2": 13.2, "asymmetry": 0.0, "Vzz_axis": "along ⟨100⟩ (along its bonds to Bi and Ga)", "isotope": "17O", "quadrupole_coupling_size_MHz": 8.14, "highest_NQR_line_MHz": 2.44}}}, "ground_state": {"method": "r²SCAN", "program": "dft", "energy_above_hull_meV_per_atom": 5, "magnetic_order": "none"}, "notes_on_the_results": {"notes": ["Among the atoms of O, Vzz lies along 3 different directions.", "By Löwdin's projections, O's p orbital along the axis of Vzz holds 1.45 electrons, and the two across it 1.78 each on average. These counts move charge from anions to cations, so they compare only between sites with like neighbours, and to about 0.03 electron. In our tests such counts followed large changes of a gradient, but not always those of about 10%.", "The remaining notes are on the crystal's structure and ground state.", "The ground state's bands, in r²SCAN, touch or overlap only slightly, and that functional can close a real gap."]}, "run_times": {"this_property": ["r²SCAN single point with electric field gradients, 2 runs (10 atoms): 11 s (11×11×11 k-mesh) and 16 s (14×14×14 k-mesh) on 4 vCPUs (AMD EPYC).", "r²SCAN single point (10 atoms, 9×9×9 k-mesh): 9 s on 4 vCPUs (AMD EPYC).", "Together these used 2.4 vCPU-minutes."]}}